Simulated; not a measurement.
{"formula": "Mg8In2Sb", "space_group": "C2/m", "property": "relaxed structure and formation energy", "method": {"name": "r²SCAN", "program": "dft", "known_error": "On alloys and other crystals with few anions or none in our tests, it missed measured formation enthalpies by 0.05 eV per atom and volumes by 1.5% on average. Its competing phases and elements may have used any of our builds. Put on one zero, their energies agreed within 0.13 meV per atom in nine of ten, but about one magnetic run in fifty ended in another state."}, "notes": ["A learned potential took the relaxation's first steps, and DFT finished it. No distortion of lower symmetry was looked for, except any that an order of spins or orbitals brings, so the crystal may be unstable against one.", "The values with spin–orbit coupling rest on a further run, with no atom moved. All the others leave it out.", "The hull is built from a list of measured and predicted phases of these elements, in the same method. Most of those were relaxed by a learned potential and then loosely by DFT, which in a few left the potential's cell as it was.", "The states at the Fermi level are averaged over about 0.1 eV.", "A label such as Mg1 counts that element's sites, in the structure's order.", "The formation energy is relative to hcp Mg, tetragonal In and rhombohedral Sb.", "Our list of phases has no other structure of this formula, so none was compared."], "structure": {"cell": {"a": 16.257, "b": 4.453, "c": 7.142, "beta": 105.62}, "sites": [["Mg", "4i", 0.0935, 0, 0.4584], ["Mg", "4i", 0.1816, 0, 0.9147], ["Mg", "4i", 0.3585, 0, 0.8051], ["Mg", "4i", 0.4549, 0, 0.2753], ["In", "4i", 0.2763, 0, 0.3505], ["Sb", "2a", 0, 0, 0]], "relaxed_in": "r²SCAN", "before_relaxation": {"source": "a calculated one from the Alexandria database", "space_group": "C2/m", "cell": {"a": 16.242, "b": 4.546, "c": 7.178, "beta": 105.71}, "sites": [["Mg", "4i", 0.0931, 0, 0.4584], ["Mg", "4i", 0.1811, 0, 0.9131], ["Mg", "4i", 0.3592, 0, 0.8073], ["Mg", "4i", 0.4555, 0, 0.2744], ["In", "4i", 0.2767, 0, 0.352], ["Sb", "2a", 0, 0, 0]]}}, "values": {"formation_energy_eV_per_atom": -0.106, "energy_above_hull_meV_per_atom": 92, "cohesive_energy_eV_per_atom": 2.02, "band_gap_eV": 0.0, "states_at_fermi_level_per_eV_per_atom": 0.4, "unenhanced_sommerfeld_coefficient_mJ_per_K2_per_mol_of_atoms": 0.95, "density_g_per_cm3": 3.64, "volume_Å3_per_atom": 22.63, "magnetic_order": "none", "formation_energy_with_spin_orbit_eV_per_atom": -0.107, "band_gap_with_spin_orbit_eV": 0.0, "states_at_fermi_level_with_spin_orbit_per_eV_per_atom": 0.4, "dimensions_of_bonding": 3, "is_polar": false, "nearest_neighbours_Å": {"Mg–In": 3.08, "Mg–Sb": 3.17}, "neighbours": {"Mg1": "3 In (2 at 3.12 and 1 at 3.26 Å), 8 Mg at 3.15 to 3.25 Å and 1 Sb at 3.22 Å [cuboctahedron]", "Mg2": "3 In (1 at 3.08 and 2 at 3.12 Å), 8 Mg (2 at 3.15, 5 at 3.18 and 1 at 3.19 Å) and 1 Sb at 3.17 Å [cuboctahedron]", "Mg3": "3 In (2 at 3.11 and 1 at 3.16 Å), 7 Mg at 3.15 to 3.30 Å and 2 Sb at 3.23 Å [cuboctahedron]", "Mg4": "1 In at 3.09 Å, 9 Mg at 3.15 to 3.30 Å and 2 Sb at 3.18 Å [cuboctahedron]", "In": "10 Mg at 3.08 to 3.26 Å and 2 In at 3.35 Å [cuboctahedron]", "Sb": "12 Mg at 3.17 to 3.23 Å [cuboctahedron]"}, "lowest_mixture_of_other_formulas": [{"formula": "Mg3In", "space_group": "Pm-3m", "share_of_atoms": 0.727, "formation_energy_eV_per_atom": -0.111, "structure_is_from": "the Materials Project"}, {"formula": "Mg3Sb2", "space_group": "Ia-3", "share_of_atoms": 0.227, "formation_energy_eV_per_atom": -0.517, "structure_is_from": "the Materials Project"}, {"formula": "Mg", "share_of_atoms": 0.045}], "energy_above_that_mixture_meV_per_atom": 92}, "notes_on_the_results": {"notes": ["The Mg₃Sb₂ in the mixture lies 21 meV per atom below its usual form, which is in space group P-3m1 (COD 1539534).", "No moments survive from a start with parallel spins."]}, "run_times": {"relaxation_and_ground_state": ["The learned potential PET-MAD, first guess at the structure, which DFT may not use (11 atoms): 9 s on 4 vCPUs (AMD EPYC).", "r²SCAN single point, 2 runs (11 atoms): 11 s (135 k-points, light settings) and 19 s (48 k-points, spin-polarised) on 4 vCPUs (AMD EPYC).", "r²SCAN single point, 2 runs (11 atoms): 8 s (135 k-points, spin-polarised, light settings) and 10 s (392 k-points) on 16 vCPUs (AMD EPYC).", "r²SCAN relaxation, 2 runs (11 atoms, 5 steps): 10 s (160 k-points) and 18 s (392 k-points) on 16 vCPUs (AMD EPYC).", "r²SCAN single point with band energies (11 atoms, 200 k-points, bands at 278 k-points): 13 s on 16 vCPUs (AMD EPYC).", "r²SCAN single point with density of states (11 atoms, 80 k-points, 640-point k-mesh for the density of states): 11 s on 16 vCPUs (AMD EPYC).", "r²SCAN+SOC single point with density of states (11 atoms, 80 k-points, 640-point k-mesh for the density of states): 31 s on 16 vCPUs (AMD EPYC).", "Together these used 30 vCPU-minutes."]}}